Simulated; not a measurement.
{"formula": "Ca2ZrO4", "space_group": "Pbam", "property": "Seebeck coefficient against doping and temperature", "of": {"carriers": "holes"}, "method": {"name": "Boltzmann equation at a constant relaxation time, on r²SCAN's bands with spin–orbit coupling", "program": "The DFT code and BoltzTraP2 26.3.1", "known_error": "In our only tests with gaps over 1 eV in r²SCAN, on three oxides and TiCoSb, whose gaps reach 2.2 eV, it fell short of all 14 measured coefficients, typically by a third. Our checks add no k-points between the lines that a note describes, so a value can occasionally be off by several times what they show, above all where many bands cross near an edge, as in a supercell."}, "notes": ["Each mass is that of one parabolic band with as many holes and the same conductivity or Seebeck coefficient.", "The values without an axis are for grains of all orientations side by side.", "While one sign of carrier conducts, the coefficient depends on how the relaxation time changes with energy, and not on its length. The second set of values has scattering in proportion to the density of states, which in doped crystals missed measurements by more, nearly always falling short, and sometimes had the wrong sign.", "Doping only moves the Fermi level in the static crystal's bands, which is crude at 10²¹ per cm³. Phonon drag and polarons are left out, and whether the crystal can be so doped or so heated isn't calculated.", "The remaining notes are on the crystal's structure and ground state.", "The gap in r²SCAN is typically 20 to 30% too narrow, by our tests."], "caution": "Some of these results are doubtful; see the notes after them.", "structure": {"cell": {"a": 5.716, "b": 9.854, "c": 3.289}, "sites": [["Ca", "4g", 0.0667, 0.3197, 0], ["Zr", "2b", 0, 0, 0.5], ["O", "4g", 0.2293, 0.0439, 0], ["O", "4h", 0.1389, 0.8055, 0.5]], "relaxed_in": "r²SCAN", "starting_structure": "a calculated one from the Open Quantum Materials Database"}, "values": {"net_doping_per_cm3": [1e+18, 1e+19, 1e+20, 1e+21], "seebeck_coefficient_microvolt_per_K": {"300 K": [715, 516, 320, 138], "600 K": [794, 595, 397, 203], "900 K": [835, 637, 438, 242]}, "seebeck_coefficient_with_scattering_by_density_of_states_microvolt_per_K": {"300 K": [650, 452, 260, 94], "600 K": [743, 545, 348, 158], "900 K": [794, 596, 398, 204]}, "seebeck_coefficient_by_axis_microvolt_per_K": {"a": {"300 K": [716, 517, 320, 135], "600 K": [800, 602, 404, 213], "900 K": [850, 652, 454, 259]}, "b": {"300 K": [718, 520, 324, 141], "600 K": [791, 593, 395, 199], "900 K": [827, 628, 430, 232]}, "c": {"300 K": [null, null, 316, 137], "600 K": [792, 594, 396, 203], "900 K": [836, 638, 440, 244]}}, "conductivity_over_relaxation_time_1e18_per_ohm_m_s": {"300 K": [0.0089, 0.089, 0.88, 7.9], "600 K": [0.0066, 0.066, 0.66, 6.1], "900 K": [0.0051, 0.051, 0.51, 4.8]}, "conductivity_over_relaxation_time_by_axis_1e18_per_ohm_m_s": {"a": {"300 K": [0.0056, 0.056, 0.55, 4.9], "600 K": [0.0042, 0.042, 0.42, 3.9], "900 K": [0.0034, 0.034, 0.34, 3.2]}, "b": {"300 K": [0.013, 0.12, 1.2, 11], "600 K": [0.0094, 0.094, 0.93, 8.6], "900 K": [0.007, 0.07, 0.7, 6.6]}, "c": {"300 K": [null, null, 0.86, 7.5], "600 K": [0.0063, 0.063, 0.63, 5.8], "900 K": [0.0049, 0.049, 0.48, 4.6]}}, "fermi_level_below_the_valence_band_top_eV": {"300 K": [-0.15, -0.09, -0.03, 0.05], "600 K": [-0.36, -0.24, -0.12, 0.01], "900 K": [-0.6, -0.42, -0.24, -0.05]}, "conductivity_mass_in_electron_masses": {"300 K": [3.2, 3.2, 3.2, 3.5], "600 K": [4.2, 4.2, 4.3, 4.6], "900 K": [5.5, 5.5, 5.6, 5.9]}, "seebeck_mass_in_electron_masses": {"300 K": [5.6, 5.6, 5.6, 5.4], "600 K": [5.1, 5.1, 5.1, 4.9], "900 K": [4.7, 4.7, 4.7, 4.6]}, "highest_power_factor_over_relaxation_time_1e10_W_per_m_K2_s": {"300 K": 16, "600 K": 25, "900 K": 28}, "doping_at_that_power_factor_per_cm3": {"300 K": 7e+20, "600 K": 1e+21, "900 K": 1e+21}, "seebeck_coefficient_at_that_power_factor_microvolt_per_K": {"300 K": 161, "600 K": 203, "900 K": 242}, "gap_of_these_bands_eV": 4.37}, "ground_state": {"method": "r²SCAN", "program": "dft", "energy_above_hull_meV_per_atom": 0, "magnetic_order": "none"}, "notes_on_the_results": {"notes": ["The bands have a gap of 4.37 eV, against a gap of 4.37 eV without spin–orbit coupling.", "Within 0.3 eV of their top, the valence bands have maxima at Γ (one valley), at the zone-boundary point k = (0, 0, 0.5) (one valley, 0.10 eV lower), at Γ (one valley, 0.17 eV lower) and at Γ (one valley, 0.24 eV lower). Here k is in the reciprocal axes of the conventional cell. Valleys with a barrier of under 15 meV between them count as one. Where two bands cross, the interpolation can make the crossing look like a valley.", "The sums count the calculated bands' states within 1.2 eV of the band edges, with BoltzTraP2's limit on the Fermi function's argument (fd._FD_XMAX) set to 60. For the second set, our script finds the mean squared velocity at each energy in bins of 0.005 meV, on up to eight randomly shifted k-meshes.", "BoltzTraP2 interpolated the bands from 548 k-points that symmetry leaves distinct, and misses further points near the edges by about 1 meV. The crystal's lattice planes lie up to 9.9 Å apart, so each k-point near a band edge was put on a line of 12 across the zone, at right angles to those planes. As a check, the sums were repeated with lines of half as many, and with a Fourier series that is smoother from one line to the next, each time with other random shifts. That changes the given tables of Seebeck coefficients and conductivities by 5% or less, with a coefficient's size taken as at least 86 μV/K and at most 500. Any that it changes by over 5%, or doesn't give, is null, as is an axis's coefficient wherever its conductivity is. So is any mass or power factor that rests on one, or itself changes by over 10%, or whose best doping isn't settled.", "The highest power factor is sought among the dopings of 10¹⁷ to 10²¹ per cm³ that give the coefficient the carriers' own sign, and leave the Fermi level within 0.5 eV of the gap. At 600 and 900 K it is still rising at one of those limits.", "The remaining notes are on the crystal's structure and ground state.", "Learned potentials relaxed some other structures of this formula and put them higher, and DFT didn't calculate them, so one may still be lower."]}, "run_times": {"this_property": ["r²SCAN+SOC single point with band energies, 5 runs (14 atoms, 60 k-points): from 17 s (bands at 48 k-points) to 79 s (bands at 187 k-points) on 16 vCPUs, summing to 2.7 min.", "BoltzTraP2, band interpolation and Boltzmann transport, 3 runs (14 atoms, 16 bands): from 24 s (548 irreducible k-points) to 30 s (383 irreducible k-points) on 4 vCPUs (AMD EPYC), summing to 79 s.", "BoltzTraP2, band interpolation and search for valleys (14 atoms, 16 bands, 180 irreducible k-points): 3 s on 4 vCPUs (AMD EPYC).", "Together these used 49 vCPU-minutes."]}}